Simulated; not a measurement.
{"formula": "CsV2SbO8", "space_group": "P-3", "property": "refractive index and optical absorption", "method": {"name": "r²SCAN by independent particles, moved to HSE06's gap, without excitons, local fields, phonons or spin–orbit coupling", "program": "dft", "known_error": "In our tests on 54 crystals with direct gaps over 1.2 eV, it missed the refractive index measured below the gap by 3% on average, while Abbe numbers were about a quarter too high, and absorption near the edge was often only half the measured."}, "notes": ["If p, d or f levels of Sb form a band edge, spin–orbit coupling mixes them, which can brighten a weak or forbidden transition, though not one that parity forbids, and can shrink the spread between polarisations.", "The onsets share the error of HSE06's gap. In our tests on 35 oxides of early transition metals to which it gave over 4 eV, HSE06's gap was always wider than the measured one, mostly an edge of absorption, by 1.0 eV on average.", "Coordinates of k are in the reciprocal axes of the conventional cell.", "The remaining notes are on the crystal's structure and ground state.", "In a chromate or an alkali metal's vanadate, the gap in r²SCAN can be too wide, as four were by 15 to 23% in our tests."], "structure": {"cell": {"a": 5.348, "c": 8.434}, "sites": [["Cs", "1a", 0, 0, 0], ["V", "2d", "1/3", "2/3", 0.3004], ["Sb", "1b", 0, 0, 0.5], ["O", "2d", "1/3", "2/3", 0.1092], ["O", "6g", 0.067, 0.3238, 0.3619]], "relaxed_in": "r²SCAN", "starting_structure": "a calculated one from the Alexandria database"}, "values": {"refractive_index_at_long_wavelengths": 1.84, "electronic_permittivity": 3.37, "refractive_index_at_589_nm": 1.88, "refractive_index_at_589_nm_by_polarisation": {"across c": 1.85, "along c": 1.94}, "birefringence_at_long_wavelengths": 0.086, "birefringence_at_589_nm": 0.092, "abbe_number": 27, "onset_of_direct_absorption_at_1_per_μm_eV": 4.59, "onset_above_band_gap_eV": 0.12, "onset_of_direct_absorption_at_10_per_μm_eV": 5.19, "direct_absorption_at_589_nm_per_μm": 0, "efficiency_of_an_ideal_solar_cell_0.5_μm_thick_by_direct_absorption_percent": 0.0}, "ground_state": {"method": "r²SCAN", "program": "dft", "energy_above_hull_meV_per_atom": 6, "magnetic_order": "none"}, "notes_on_the_results": {"notes": ["Every transition is moved up by 1.18 eV, which makes the least direct gap 4.59 eV, as in HSE06. The band gap in HSE06 is 4.46 eV, and without phonons nothing is absorbed between the two.", "The transition across r²SCAN's least direct gap, at a point near k = (0.6, −0.4, 0.1), is weak: its Kane energy 2|p|²/m is 0.10 eV, as a mean over polarisations (0.15 across c and 0.02 along c). The first transition at that point whose mean Kane energy is 1 eV or more lies 2.80 eV higher.", "Some polarisation reaches 1 per μm at 4.59 eV, and at 4.73 eV all of them do, a spread of 0.14 eV. By axis, it is first reached at 4.59 eV across c and 4.73 eV along c.", "Up to 12 eV, the mean ε₂, smoothed by 0.1 eV, has 5 peaks, of which the lowest in energy and the most prominent are 4.0 at 6.3 eV, 4.3 at 7.3 eV, 3.7 at 8.3 eV and 4.9 at 9.6 eV.", "The remaining notes are on the crystal's structure and ground state.", "The crystal lies 6 meV per atom above another structure of this formula, one built by analogy with a form of KV₂SbO₈, in space group C2/m."]}, "run_times": {"this_property": ["HSE06 single point with band energies (12 atoms, 24 k-points, bands at 2 k-points): 23 s on 16 vCPUs (Intel Xeon).", "r²SCAN single point with independent-particle optics (12 atoms, 81 k-points, 102 bands, k·p interpolation between the k-points): 47 s on 4 vCPUs (Intel Xeon).", "r²SCAN single point with independent-particle optics (12 atoms, 81 k-points, 1 k-point for the optics, 31 empty bands): 16 s on 4 vCPUs (Intel Xeon).", "Together these used 10 vCPU-minutes."]}}